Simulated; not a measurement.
{"formula": "Cu3ZnNi4O12", "space_group": "Im-3", "property": "Bader charges", "method": {"name": "r²SCAN+U (U = 3 eV on Cu and 2.4 eV on Ni), with Bader's analysis of the density", "program": "our DFT code", "known_error": "In our tests on over 100 crystals, our DFT code's and VASP's mean charges of an element differed by 0.01 e in the median, and by about 0.3 e at most, in perchlorates, where our DFT code's match a calculation with all the electrons."}, "notes": ["A Bader charge is not an oxidation state: in a salt it's usually smaller, and in an alloy it also counts how the atoms share the space.", "Our own script averages the atoms' charges, and gives any maximum of the density on a bond between two like atoms of a non-metal or metalloid to those atoms.", "Electrons between the atoms, as in an electride, count as an atom's unless the density has a maximum there.", "The remaining notes are on the crystal's structure and ground state.", "r²SCAN+U can choose the wrong magnetic order, or give one to a crystal that really has none."], "caution": "The crystal's structure or ground state is in some doubt; see the notes after the results.", "values": {"mean_charges_e": {"Cu": 1.31, "Zn": 1.42, "Ni": 1.52, "O": -0.95}, "mean_basin_volumes_Å3": {"Cu": 8.5, "Zn": 9.5, "Ni": 6.9, "O": 9.8}}, "structure": {"cell": {"a": 7.114}, "sites": [["Cu", "6b", 0, 0.5, 0.5], ["Zn", "2a", 0, 0, 0], ["Ni", "8c", 0.25, 0.25, 0.25], ["O", "24g", 0, 0.1726, 0.3061]], "relaxed_in": "r²SCAN+U (U = 3 eV on Cu and 2.4 eV on Ni)", "starting_structure": "a calculated one from the Alexandria database"}, "ground_state": {"method": "r²SCAN+U", "program": "our DFT code", "energy_above_hull_meV_per_atom": 156, "magnetic_order": "ferromagnetic"}, "notes_on_the_results": {"notes": ["The remaining notes are on the crystal's structure and ground state.", "The crystal comes out as a metal with its U, which suits insulators: a U favours moments, and an order of charges or orbitals that would open a gap can be missed."]}, "run_times": {"this_property": ["Our DFT code, r²SCAN+U single point with Bader charges (20 atoms, 8×8×8 k-mesh, spin-polarised): 35 s on 16 vCPUs (Intel Xeon)."]}}